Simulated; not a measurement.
{"material": "amorphous SiO₂/largely crystalline HfO₂ with an oxide layer of 75% La and 25% Dy", "family": "dipole layers between amorphous silica and largely crystalline hafnia", "design": {"dopant": "La", "codopant": "Dy", "share": 25}, "added_cations_1e14_per_cm2": {"Dy": 1.81, "La": 5.44}, "method": "Learned potentials made this structure. NEP89 quenched the two films, and PET-MAD relaxed them, and then, with every mass set to 25 u, melted the middle of the stack at 5000 K, held it at 3200 K for 4.5 ps, cooled it to 1400 K in 9 ps and then to 100 K, and relaxed it. r²SCAN in our DFT code at 500 eV (PAW, Γ point, dipole correction) then relaxed it for up to 12 steps, towards 0.12 eV/Å. Atoms tagged 0 stayed where the potentials put them, and those tagged 2 moved as one body. The undoped stacks' and crystalline oxides' values were calculated beforehand in our DFT code, with the same PAW files. A threshold shift is the vacuum step of a blank, which is the same stack with a layer of HfO₂, less this stack's. The learned potential is poor for open 4f shells, so it melted Y in place of Dy, and only the DFT relaxation tells the two apart. There Dy is trivalent, with its 4f electrons held in the core, so their levels are left out of the gap.", "check_against_measurements": "This method missed its check: for six elements, differences between mean shifts were 0.32 V off, where 0.25 was allowed and predicting no change gives 0.44. That supports a large change's direction, and not its size. The other quantities are unchecked. Measured with Dy alone, in other stacks: about −0.25 V from a 1 nm cap, of which an unknown share reached the interface (Van Elshocht et al., Journal of Vacuum Science and Technology B 27, 209, 2009).", "limits": "There is no silicon channel, gate metal or fixed charge, and the layer was put at the interface by hand. The potentials have no explicit long-range electrostatics. PET-MAD's energies favour large dipoles more than r²SCAN's do, so it probably exaggerates differences between layers. The slab's free faces can set its gap. The melt's height is fixed by an assumed volume for each oxide, which the added thickness mostly repeats.", "note": "This is one small glass. Its step scatters from glass to glass by 0.6 to 1.2 V, depending on the layer, so only the mean of many is a prediction. A state's shares are as our DFT code divides it among the atoms, and another division would give other shares.", "caution": "Some of these results are doubtful; see the notes after them.", "zero_of_the_shifts": "The blank only adds HfO₂ to HfO₂, which should shift nothing, yet its vacuum step lies 0.26 ± 0.05 V from that of the stack with no layer, for an unknown cause. So the zero of these shifts is unsure by about that much, and those from the blank were mostly more negative than the measured ones.", "threshold_shift_of_all_cells_V": {"mean": -0.62, "standard_error": 0.06, "cells": 127, "mean_from_the_stack_with_no_layer": -0.359}, "r2SCAN": {"vacuum_step_hafnia_less_silica_eV": -2.361, "slab_gap_eV": 3.307, "highest_filled_state_shares": {"O": 0.93, "Si": 0.0, "Hf": 0.02, "La": 0.04, "Dy": 0.0}, "lowest_empty_state_shares": {"O": 0.39, "Si": 0.0, "Hf": 0.61, "La": 0.0, "Dy": 0.0}, "threshold_shift_V": 0.433, "largest_force_left_eV_per_angstrom": 0.065, "dopants": {"Dy": {"effective_coordination_number": 4.65, "oxygen_bond_angstrom": 2.204, "share_of_its_oxygens_on_Si": 0.6, "share_of_its_oxygens_on_Hf": 0.2}, "La": {"effective_coordination_number": 5.19, "oxygen_bond_angstrom": 2.436, "share_of_its_oxygens_on_Si": 0.5, "share_of_its_oxygens_on_Hf": 0.32}}, "Si_O_Si_bridges": 43, "oxygens_on_one_Si": 10, "O_O_bonds": 0}, "structure_from_the_learned_potentials": {"cell_angstrom": [10.5, 10.5, 29.0], "elements": "O O O O Si O O Si Si Si O O Si O O O O Si Si O O O O O Si Si O Si O O O O O Si Si Si O Si Si Si Si O O O O O O Si O O O O O O O O O O Si Si Si O O Si O O Si O O O Si O O O O O Hf O O Hf O O O O Hf O O O O O O O Hf O Hf O Hf O O Hf O O Hf Hf Hf Hf O Hf Hf O O Hf O O Hf O O O O O O Hf Hf O Hf O O O O O Hf Hf Hf O O Hf O Hf O O Hf O O O O La O O O La La Dy O O O La La O O O Dy O O La", "tags": "10110100000110001001000101100101011111111000110110010101111011101001000121111222212212211111221112221112111221121212212121112112121222221221122211111111111111111111", "positions_angstrom": [[4.108, 5.816, 12.176], [8.428, 9.501, 7.179], [1.257, 2.598, 9.336], [4.66, 4.398, 16.285], [6.46, 1.243, 5.703], [8.971, 8.944, 11.895], [7.334, 5.438, 5.42], [0.918, 10.482, 6.217], [5.293, 10.36, 7.948], [8.407, 6.592, 5.878], [3.147, 2.494, 5.786], [1.123, 3.666, 11.858], [7.698, 8.385, 11.119], [2.041, 4.934, 5.756], [6.105, 4.55, 7.67], [6.341, 0.931, 7.295], [5.183, 10.496, 9.526], [0.314, 2.493, 8.03], [7.405, 8.448, 7.875], [2.092, 9.583, 9.955], [0.814, 1.424, 6.939], [8.409, 8.034, 5.048], [5.873, 8.886, 7.486], [4.761, 5.55, 9.614], [0.693, 5.272, 6.624], [6.285, 0.243, 10.667], [5.797, 1.376, 11.689], [3.574, 0.929, 5.831], [9.287, 2.164, 8.423], [4.948, 2.975, 9.837], [3.861, 0.274, 7.307], [3.97, 8.006, 10.965], [2.281, 0.068, 5.319], [0.746, 9.337, 9.044], [1.519, 7.36, 13.538], [0.192, 5.009, 11.979], [7.08, 7.027, 11.71], [0.883, 6.413, 9.451], [9.174, 1.172, 9.73], [2.452, 0.925, 13.011], [2.746, 9.043, 11.346], [7.872, 6.982, 7.37], [10.147, 10.115, 5.268], [5.003, 0.852, 5.033], [6.432, 9.408, 11.526], [0.224, 7.881, 9.481], [0.218, 3.897, 7.288], [5.861, 2.962, 11.236], [3.373, 10.069, 12.488], [9.927, 5.966, 5.853], [1.153, 6.205, 7.851], [2.322, 6.254, 10.137], [7.592, 0.254, 5.042], [1.585, 8.364, 12.265], [3.555, 4.084, 7.796], [7.667, 0.736, 10.002], [2.886, 7.066, 14.418], [7.252, 3.612, 10.841], [0.971, 2.355, 10.919], [6.264, 4.364, 6.038], [3.837, 6.337, 10.699], [10.115, 10.406, 9.4], [10.406, 5.514, 10.428], [4.898, 4.13, 8.71], [9.917, 1.846, 11.026], [6.743, 2.852, 5.588], [3.355, 4.049, 6.171], [2.133, 1.424, 11.472], [0.94, 9.397, 7.421], [4.732, 4.597, 5.482], [8.635, 9.6, 5.57], [7.645, 8.438, 9.477], [4.524, 9.553, 22.152], [0.587, 9.336, 18.167], [3.16, 7.721, 20.247], [5.473, 2.926, 18.859], [9.52, 4.215, 18.366], [7.293, 0.807, 23.912], [1.995, 9.551, 21.946], [0.753, 2.553, 23.534], [7.293, 7.809, 23.923], [8.31, 1.596, 14.163], [7.293, 4.302, 23.918], [4.85, 4.307, 23.96], [4.396, 0.986, 18.312], [4.849, 7.801, 23.963], [4.528, 2.555, 22.147], [8.445, 7.823, 20.357], [8.417, 0.786, 20.366], [8.055, 4.321, 20.1], [3.104, 4.361, 20.176], [3.503, 9.546, 18.35], [5.998, 2.554, 23.54], [9.771, 9.553, 22.155], [4.108, 4.247, 18.169], [9.021, 4.386, 16.47], [7.127, 2.365, 19.823], [4.851, 0.806, 23.963], [7.244, 6.062, 21.962], [5.996, 9.553, 23.544], [0.683, 0.778, 19.775], [6.329, 5.994, 14.214], [9.842, 0.754, 18.131], [0.748, 6.054, 23.536], [1.678, 2.57, 19.764], [1.934, 9.571, 19.777], [0.516, 4.358, 19.972], [3.41, 7.804, 22.431], [5.992, 6.054, 23.544], [6.741, 9.559, 14.284], [9.967, 0.755, 16.23], [8.657, 7.805, 22.445], [1.556, 4.418, 15.349], [7.243, 9.555, 21.958], [7.08, 6.231, 19.864], [4.527, 6.056, 22.144], [10.105, 4.307, 23.965], [8.375, 2.375, 18.315], [2.046, 7.807, 23.91], [5.976, 0.56, 19.539], [9.773, 6.057, 22.15], [1.727, 6.03, 19.834], [7.272, 9.604, 19.876], [3.147, 0.834, 20.277], [3.413, 4.305, 22.428], [0.341, 2.69, 18.093], [5.154, 0.942, 16.583], [2.0, 2.556, 21.946], [5.98, 8.043, 19.63], [2.046, 4.301, 23.903], [4.414, 7.668, 18.384], [3.415, 0.804, 22.429], [8.661, 4.306, 22.443], [10.106, 0.805, 23.963], [9.776, 2.557, 22.151], [0.751, 9.551, 23.536], [0.636, 7.782, 20.178], [8.663, 0.805, 22.44], [2.046, 0.802, 23.9], [5.504, 5.673, 18.782], [9.787, 7.87, 18.725], [1.997, 6.06, 21.95], [10.104, 7.802, 23.967], [7.248, 2.56, 21.957], [8.261, 6.338, 18.284], [5.347, 7.936, 13.49], [5.279, 7.53, 16.674], [5.509, 3.608, 12.693], [0.412, 7.707, 14.673], [6.689, 5.675, 16.346], [3.502, 4.352, 13.914], [1.501, 6.301, 16.17], [0.315, 6.171, 18.107], [1.011, 0.721, 13.722], [2.95, 6.129, 18.064], [10.146, 2.802, 15.029], [9.317, 9.985, 13.974], [2.987, 2.509, 18.182], [1.218, 5.931, 12.812], [8.514, 9.53, 18.311], [7.335, 5.054, 12.443], [3.462, 1.894, 13.812], [9.423, 4.688, 12.893], [6.003, 1.184, 14.438]]}, "structure_after_r2SCAN": {"cell_angstrom": [10.5, 10.5, 29.0], "elements": "O O O O Si O O Si Si Si O O Si O O O O Si Si O O O O O Si Si O Si O O O O O Si Si Si O Si Si Si Si O O O O O O Si O O O O O O O O O O Si Si Si O O Si O O Si O O O Si O O O O O Hf O O Hf O O O O Hf O O O O O O O Hf O Hf O Hf O O Hf O O Hf Hf Hf Hf O Hf Hf O O Hf O O Hf O O O O O O Hf Hf O Hf O O O O O Hf Hf Hf O O Hf O Hf O O Hf O O O O La O O O La La Dy O O O La La O O O Dy O O La", "tags": "10110100000110001001000101100101011111111000110110010101111011101001000121111222212212211111221112221112111221121212212121112112121222221221122211111111111111111111", "positions_angstrom": [[4.116, 5.885, 12.176], [8.428, 9.501, 7.179], [1.3, 2.603, 9.3], [4.667, 4.13, 15.895], [6.46, 1.243, 5.703], [9.002, 8.68, 11.843], [7.334, 5.438, 5.42], [0.918, 10.482, 6.217], [5.293, 10.36, 7.948], [8.407, 6.592, 5.878], [3.147, 2.494, 5.786], [1.261, 3.619, 11.818], [7.676, 8.285, 11.072], [2.041, 4.934, 5.756], [6.105, 4.55, 7.67], [6.341, 0.931, 7.295], [5.209, 10.453, 9.531], [0.314, 2.493, 8.03], [7.405, 8.448, 7.875], [2.175, 9.568, 9.86], [0.814, 1.424, 6.939], [8.409, 8.034, 5.048], [5.873, 8.886, 7.486], [4.808, 5.519, 9.63], [0.693, 5.272, 6.624], [6.338, 0.176, 10.643], [5.827, 1.336, 11.626], [3.574, 0.929, 5.831], [9.287, 2.164, 8.423], [4.934, 2.937, 9.795], [3.861, 0.274, 7.307], [4.059, 8.003, 10.833], [2.281, 0.068, 5.319], [0.777, 9.329, 9.035], [1.508, 7.373, 13.405], [0.277, 4.935, 11.911], [6.972, 6.922, 11.512], [0.927, 6.41, 9.442], [9.206, 1.172, 9.728], [2.518, 0.838, 12.9], [2.839, 9.015, 11.23], [7.872, 6.982, 7.37], [10.147, 10.115, 5.268], [5.003, 0.852, 5.033], [6.498, 9.38, 11.553], [0.268, 7.876, 9.504], [0.218, 3.897, 7.288], [5.918, 2.902, 11.125], [3.448, 10.002, 12.409], [9.927, 5.966, 5.853], [1.153, 6.205, 7.851], [2.367, 6.228, 10.122], [7.592, 0.254, 5.042], [1.654, 8.326, 12.12], [3.555, 4.084, 7.796], [7.723, 0.679, 10.006], [2.774, 7.079, 14.403], [7.32, 3.486, 10.676], [1.04, 2.311, 10.865], [6.264, 4.364, 6.038], [3.888, 6.35, 10.668], [10.178, 10.415, 9.441], [10.459, 5.457, 10.386], [4.898, 4.13, 8.71], [9.971, 1.872, 11.009], [6.743, 2.852, 5.588], [3.355, 4.049, 6.171], [2.189, 1.342, 11.369], [0.94, 9.397, 7.421], [4.732, 4.597, 5.482], [8.635, 9.6, 5.57], [7.651, 8.465, 9.455], [4.369, 9.364, 21.719], [0.459, 9.117, 17.788], [3.032, 7.512, 19.808], [5.309, 2.756, 18.476], [9.429, 4.027, 18.038], [7.138, 0.618, 23.479], [1.84, 9.363, 21.513], [0.598, 2.365, 23.102], [7.138, 7.621, 23.491], [8.305, 1.508, 13.921], [7.137, 4.114, 23.485], [4.694, 4.119, 23.528], [4.248, 0.795, 17.941], [4.694, 7.613, 23.53], [4.373, 2.367, 21.714], [8.279, 7.646, 19.95], [8.288, 0.603, 19.919], [7.914, 4.139, 19.707], [2.973, 4.175, 19.751], [3.385, 9.34, 17.926], [5.843, 2.365, 23.108], [9.616, 9.364, 21.722], [3.959, 4.051, 17.715], [9.088, 4.292, 16.123], [6.971, 2.19, 19.392], [4.696, 0.617, 23.53], [7.089, 5.874, 21.53], [5.841, 9.364, 23.111], [0.566, 0.567, 19.392], [6.583, 5.938, 14.017], [9.676, 0.56, 17.819], [0.592, 5.865, 23.104], [1.556, 2.37, 19.346], [1.815, 9.354, 19.34], [0.399, 4.165, 19.604], [3.255, 7.615, 21.999], [5.837, 5.866, 23.111], [6.878, 9.434, 14.229], [9.884, 0.533, 15.949], [8.502, 7.617, 22.012], [1.575, 4.163, 15.126], [7.087, 9.366, 21.526], [6.904, 6.06, 19.447], [4.372, 5.867, 21.711], [9.95, 4.119, 23.532], [8.209, 2.226, 17.878], [1.891, 7.618, 23.477], [5.829, 0.395, 19.171], [9.618, 5.869, 21.718], [1.621, 5.852, 19.418], [7.104, 9.419, 19.445], [3.011, 0.641, 19.862], [3.258, 4.116, 21.996], [0.198, 2.481, 17.749], [5.114, 0.703, 16.289], [1.844, 2.368, 21.513], [5.837, 7.865, 19.131], [1.891, 4.112, 23.47], [4.294, 7.461, 17.853], [3.26, 0.615, 21.996], [8.506, 4.117, 22.011], [9.951, 0.617, 23.531], [9.62, 2.369, 21.718], [0.596, 9.363, 23.103], [0.496, 7.599, 19.817], [8.508, 0.616, 22.008], [1.891, 0.613, 23.467], [5.347, 5.485, 18.359], [9.654, 7.684, 18.366], [1.842, 5.872, 21.517], [9.949, 7.613, 23.535], [7.093, 2.371, 21.524], [8.133, 6.143, 17.919], [5.365, 7.813, 13.568], [5.238, 7.316, 16.2], [5.597, 3.62, 12.55], [0.276, 7.67, 14.429], [6.734, 5.318, 16.032], [3.475, 4.198, 13.678], [1.225, 6.058, 15.819], [0.18, 5.976, 17.799], [1.089, 0.655, 13.624], [2.806, 5.937, 17.599], [10.214, 2.58, 14.712], [9.273, 9.755, 13.865], [2.842, 2.318, 17.749], [1.247, 5.894, 12.763], [8.369, 9.326, 17.913], [7.459, 4.998, 12.211], [3.544, 1.818, 13.653], [9.506, 4.553, 12.792], [6.078, 1.079, 14.217]]}, "notes_on_the_results": {"known_limit": "Where our DFT code holds a lanthanide's 4f shell in the core, it uses pslibrary's PAW files with an added f projector. That projector was set by agreement with VASP, so a repeat in VASP isn't wholly independent. "}, "run_times": ["melt and quench of 2 cells with the learned potential PET-MAD, 64 runs (164 atoms): 2,838 to 6,521 s each on 4 vCPUs (AMD EPYC, Intel Xeon).", "r²SCAN relaxation in our DFT code, 127 runs (164 atoms): 148 to 838 s each on 16 vCPUs (AMD EPYC, Intel Xeon).", "HSE06 single point in our DFT code, 4 runs (164 atoms): 502 to 893 s each on 16 vCPUs (AMD EPYC, Intel Xeon)."]}